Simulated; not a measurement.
{"formula": "Ca2Zn3Al5", "space_group": "P-4m2", "property": "Bader charges", "method": {"name": "r²SCAN, with Bader's analysis of the density", "program": "our DFT code", "known_error": "In our tests on over 100 crystals, our DFT code's and VASP's mean charges of an element differed by 0.01 e in the median, and by about 0.3 e at most, in perchlorates, where our DFT code's match a calculation with all the electrons."}, "notes": ["Sites are numbered by element in the order of the structure's list, and are given only where an element's atoms differ by 0.05 e or more.", "A Bader charge is not an oxidation state: in a salt it's usually smaller, and in an alloy it also counts how the atoms share the space.", "Our own script averages the atoms' charges, and gives any maximum of the density on a bond between two like atoms of a non-metal or metalloid to those atoms.", "Electrons between the atoms, as in an electride, count as an atom's unless the density has a maximum there."], "values": {"mean_charges_e": {"Ca": 1.37, "Zn": -0.95, "Al": 0.02}, "charges_of_unlike_sites_e": {"Zn1": -0.3, "Zn2": -1.28, "Al1": 0.8, "Al2": -0.05, "Al3": -0.06, "Al4": -0.29}, "mean_basin_volumes_Å3": {"Ca": 14.5, "Zn": 22.7, "Al": 19.8}}, "structure": {"cell": {"a": 4.146, "c": 11.424}, "sites": [["Ca", "2g", 0, 0.5, 0.2363], ["Zn", "1a", 0, 0, 0], ["Zn", "2g", 0, 0.5, 0.8661], ["Al", "1b", 0.5, 0.5, 0], ["Al", "1c", 0.5, 0.5, 0.5], ["Al", "1d", 0, 0, 0.5], ["Al", "2g", 0, 0.5, 0.6473]], "relaxed_in": "r²SCAN", "starting_structure": "a calculated one from the Alexandria database"}, "ground_state": {"method": "r²SCAN", "program": "our DFT code", "energy_above_hull_meV_per_atom": 46, "magnetic_order": "none"}, "notes_on_the_results": {"notes": ["The remaining notes are on the crystal's structure and ground state.", "Another structure of this formula, one from Alexandria in space group Ibam, lies 27 meV per atom below the crystal."]}, "run_times": {"this_property": ["Our DFT code, r²SCAN single point with Bader charges (10 atoms, 432 k-points): 34 s on 4 vCPUs (Intel Xeon)."]}}